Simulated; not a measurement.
{"formula": "Ga27As26N", "space_group": "P1", "property": "point defect", "of": {"defect": "interstitial N"}, "method": {"name": "r²SCAN supercell at one k-point, searched from several starting structures in PBEsol, corrected for its size, and set against HSE06's band edges", "program": "VASP 6.6.1, with our DFT code for the band edges and the permittivity, and pydefect 0.10.1 for the correction", "known_error": "This sort of defect wasn't checked systematically, but donors' levels deeper than 0.1 eV were 0.4 eV from measured ones on average, and anion vacancies' 0.6 eV, and localised holes were up to 0.8 eV too deep; formation energies were 0.5 eV off for Schottky and Frenkel pairs, nearly all in halides, and a like calculation of neutral oxygen vacancies was 0.8 eV off."}, "notes": ["But for a few atoms, the crystal's cell is nearly 27 copies of a smaller one. The smaller cell's bands and phonon branches are folded into this one's zone, so a gap may be direct, or a state or mode lie at Γ, only by that folding.", "N₂ is taken as no richer than at 1000 K and 1 bar, and all else is at 0 K.", "Each charge's spin was chosen at a k-point that splits degenerate levels, and in PBEsol unless another came close there, so a higher one may be the true one. Only its likeliest places were calculated, so a lower one may have been missed. Only the nearest neighbours are listed, so longer bonds may be left out."], "caution": "Some of these results are doubtful; see the notes after them.", "values": {"host_band_gap_eV": 1.07, "stable_charges": [1, 0, -1], "transition_levels": [{"charges": "+1/0", "above_valence_band_eV": null, "below_conduction_band_eV": null}, {"charges": "0/-1", "above_valence_band_eV": 0.77, "below_conduction_band_eV": 0.3, "kind": "hole localised at the defect"}], "formation_energy_with_fermi_level_at_valence_band_top_eV": {"+1": 2.65, "0": 2.81, "-1": 3.57}, "formation_energy_with_fermi_level_in_mid_gap_eV": 2.81, "growth_for_these_energies": {"favours_the_defect": "most", "chemical_potentials_from_elements_at_0_K_eV": {"N": -1.03}, "in_equilibrium_with": ["the phases into which the crystal would decompose, in its place", "N₂ gas at 1000 K and 1 bar"]}, "opposite_growth": {"chemical_potentials_from_elements_at_0_K_eV": {"N": -1.31}, "in_equilibrium_with": ["the phases into which the crystal would decompose, in its place", "elemental Ga", "solid GaN from the Materials Project"], "adds_to_formation_energy_eV": 0.28}, "unpaired_electrons": {"+1": 2, "0": 1, "-1": 0}}, "structure": {"cell": {"a": 6.882, "b": 13.181, "c": 14.335, "alpha": 67.9, "beta": 85.42, "gamma": 85.01}, "sites": [["Ga", "1a", 0, 0, 0], ["Ga", "1a", 0.0177, 0.1609, 0.4059], ["Ga", "1a", 0.0405, 0.0774, 0.6989], ["Ga", "1a", 0.1148, 0.2237, 0.1156], ["Ga", "1a", 0.1475, 0.2975, 0.8168], ["Ga", "1a", 0.1812, 0.3713, 0.5194], ["Ga", "1a", 0.2198, 0.4449, 0.2231], ["Ga", "1a", 0.2599, 0.5225, 0.9256], ["Ga", "1a", 0.2938, 0.5942, 0.6295], ["Ga", "1a", 0.3386, 0.6636, 0.334], ["Ga", "1a", 0.3704, 0.7435, 0.0373], ["Ga", "1a", 0.4067, 0.8224, 0.7366], ["Ga", "1a", 0.4372, 0.8952, 0.4421], ["Ga", "1a", 0.482, 0.9686, 0.1477], ["Ga", "1a", 0.5194, 0.041, 0.8449], ["Ga", "1a", 0.573, 0.1292, 0.5289], ["Ga", "1a", 0.605, 0.1901, 0.2831], ["Ga", "1a", 0.6293, 0.2587, 0.9705], ["Ga", "1a", 0.6667, 0.3339, 0.6692], ["Ga", "1a", 0.7044, 0.3786, 0.3759], ["Ga", "1a", 0.7416, 0.4822, 0.0754], ["Ga", "1a", 0.7755, 0.5571, 0.7779], ["Ga", "1a", 0.8087, 0.6281, 0.4793], ["Ga", "1a", 0.8485, 0.6998, 0.1887], ["Ga", "1a", 0.8888, 0.7797, 0.8882], ["Ga", "1a", 0.9213, 0.8525, 0.5898], ["Ga", "1a", 0.9612, 0.9253, 0.2972], ["As", "1a", 0.0252, 0.804, 0.0298], ["As", "1a", 0.0615, 0.8817, 0.7291], ["As", "1a", 0.0897, 0.9627, 0.4333], ["As", "1a", 0.1371, 0.0294, 0.1391], ["As", "1a", 0.1745, 0.1032, 0.8408], ["As", "1a", 0.2103, 0.1797, 0.5378], ["As", "1a", 0.2466, 0.2488, 0.259], ["As", "1a", 0.2868, 0.3262, 0.9562], ["As", "1a", 0.3226, 0.3991, 0.6586], ["As", "1a", 0.368, 0.4664, 0.363], ["As", "1a", 0.3983, 0.5482, 0.066], ["As", "1a", 0.4342, 0.6257, 0.7666], ["As", "1a", 0.4671, 0.6983, 0.4716], ["As", "1a", 0.5096, 0.7718, 0.1768], ["As", "1a", 0.5456, 0.8452, 0.8783], ["As", "1a", 0.5833, 0.927, 0.577], ["As", "1a", 0.6216, 0.9983, 0.2883], ["As", "1a", 0.6572, 0.0671, 0.9875], ["As", "1a", 0.6947, 0.1435, 0.6832], ["As", "1a", 0.7669, 0.2855, 0.1136], ["As", "1a", 0.8032, 0.3612, 0.8104], ["As", "1a", 0.836, 0.4308, 0.5079], ["As", "1a", 0.8742, 0.5021, 0.2193], ["As", "1a", 0.9155, 0.5848, 0.917], ["As", "1a", 0.9494, 0.6567, 0.6188], ["As", "1a", 0.9932, 0.7295, 0.3248], ["N", "1a", 0.7264, 0.2146, 0.3984]], "relaxed_in": "r²SCAN", "starting_structure": "a calculated one from the Open Quantum Materials Database"}, "ground_state": {"method": "r²SCAN", "program": "our DFT code", "energy_above_hull_meV_per_atom": 28, "magnetic_order": "none"}, "notes_on_the_results": {"notes": ["Charges from +1 to −3 were calculated, in a supercell of 108 atoms whose images lie 13.8 Å apart. There, at one mean-value k-point, away from Γ, VASP relaxed 17 defect structures with PBEsol, and then, with r²SCAN, the best at each charge that the defect held. A relaxation stops, often at its first step in the second functional, once it is predicted to gain under 4 meV more in the first or 8 meV in the second, and that gain is counted. One that runs out of steps may have up to 50 meV left. The size correction (after Kumagai and Oba) uses a static permittivity of 14.1.", "Aligned by the mean electrostatic potential, HSE06's valence-band top lies 0.16 eV below r²SCAN's, and its conduction-band bottom 0.25 eV above r²SCAN's, whose gap is 0.65 eV with the supercell's settings. Unless it is said below, a deep level stays put while those edges move, so its depth changes by that edge's shift.", "The level (+1/0) isn't settled, since if the localised hole comes out too deep, it comes out too near the valence band. The crossing (+1/−1) doesn't depend on that, and lies 0.46 eV above the valence-band top. At the level (0/−1) the hole is localised on and around one N (one with 1 N neighbour). Its energy is taken from the orbital that it empties, in the distorted cell with that orbital filled, since r²SCAN would spread it out, and moves with the valence-band top from r²SCAN to HSE06. In our tests holes that spread this far over their neighbours came out 0.2 to 0.3 eV too deep in a cell of the usual size.", "At a charge of −1, it has 1 N at 1.41 Å. At a charge of +1, with two unpaired electrons and 72% of the atoms' spin on two N, it has 1 N at 1.33 Å. At a charge of 0 the defect has the localised hole. 29% of its orbital is on one N, with 28% on another N nearby. The first N's bond to N, of 1.41 Å, shortens by 0.03 Å. Farther out, four Ga at 1.90 to 2.82 Å move most, by 0.10 Å.", "These energies put the crystal 28 meV per atom above its competing phases of other formulas, which is within the functional's error, so it is taken as level with them, which narrows the chemical potentials' range or fixes them. From its element at 0 K, whatever else that would form, it costs 1.03 eV less.", "The following capture's numbers are only for information, and aren't settled, since the carrier is loosely trapped, and in GaN such a one's emission came out 0.8 eV too low. At a charge of 0 the defect can capture an electron from the conduction-band bottom, which frees 0.30 eV. The atoms then move, by 2.8 amu^½ Å in mass-weighted distance, and give 0.24 eV to phonons, so the emission peaks at 0.06 eV. Of that relaxation, 0.02 eV is the correction for the cell's size, mostly for the ions' polarisation beyond it. The motion and its forces are only those within the cell. By the forces that set off that motion, the phonons' mean energy is 47 meV, and so the Huang–Rhys factor is 5.1. That makes the band 0.25 eV wide at half its height in the cold, and 0.30 eV at 300 K. The two states' parabolas cross 0.00 eV up, which is the classical barrier to capture without light. Any error in HSE06's gap passes into these energies.", "These numbers aren't settled, and are only for information. Counted from the valence-band top, the runs put the level (+1/0) at 0.16 eV.", "With the Fermi level at the valence-band top, the formation energy is 7.05 eV at a charge of −2 and 8.02 eV at −3. By these runs those charges are never stable, and in a larger cell the defect may not keep them.", "The remaining notes are on the crystal's structure and ground state.", "At its size, the gap in r²SCAN is typically 20 to 40% too narrow, by our tests, and can be under half the real one."]}, "run_times": {"this_property": ["Our DFT code, r²SCAN single point (54 atoms, 12 k-points): 3.2 min on 4 vCPUs (Intel Xeon Platinum 8375C).", "Our DFT code, HSE06 single point (54 atoms, 4 k-points): 11 min on 32 vCPUs (AMD EPYC).", "Our DFT code, r²SCAN single point with band energies (54 atoms, 20 k-points, bands at 4 k-points): 61 s on 16 vCPUs (AMD EPYC).", "Our DFT code, r²SCAN DFPT Γ-point phonons, permittivity and Born charges with their ground state (54 atoms, 36 k-points, further k-points of its own for the field's response): 2.4 h on 16 vCPUs (AMD EPYC).", "pydefect, finite-size charge corrections, 25 runs: 2 to 3 s each on 4 vCPUs, summing to 52 s.", "Its runs, timed or not, include those on the perfect crystal, and any on an element, but not those behind its hull of competing phases."]}}